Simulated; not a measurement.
{"material": "amorphous SiO₂/largely crystalline HfO₂ with an oxide layer of Mg, at 3.6×10¹⁴ cations/cm²", "family": "thinner and thicker dipole layers between amorphous silica and largely crystalline hafnia", "design": {"dopant": "Mg", "codopant": null, "share": 50, "cations": 4}, "added_cations_1e14_per_cm2": {"Mg": 3.63}, "method": "Learned potentials made this structure. NEP89 quenched the two films, and PET-MAD relaxed them, and then, with every mass set to 25 u, melted the middle of the stack at 5000 K, held it at 3200 K for 4.5 ps, cooled it to 1400 K in 9 ps and then to 100 K, and relaxed it. r²SCAN at 500 eV (PAW, Γ point, dipole correction) then relaxed it for up to 12 steps, towards 0.12 eV/Å. Atoms tagged 0 stayed where the potentials put them, and those tagged 2 moved as one body. The undoped stacks' and crystalline oxides' values were calculated beforehand in the DFT code, with the same PAW files. A threshold shift is the vacuum step of a blank, which is the same stack with a layer of HfO₂, less this stack's. The blank's layer has as many cations as this one. What HSE06 adds to the blank is taken from a blank with eight. No cell was tested for whether bonds still join the silica to the hafnia.", "check_against_measurements": "At this dose the method failed its check. With La, Al and Y, mean shifts from the blank were 0.165 V off, where predicting no shift gives 0.166, though the three came out in the measured order. From the stack with no layer, which wasn't the check's zero, they were 0.05 V off. The measured values were interpolated or scaled from other doses, and the other elements and quantities are unchecked at this one. Measured with Mg alone, in other stacks: −0.2 V (Ritzenthaler et al., ICICDT 2015) and −0.5 V (Sato et al., VLSI Symposium 2008), both at unknown doses.", "limits": "There is no silicon channel, gate metal or fixed charge, and the layer was put at the interface by hand. The potentials have no explicit long-range electrostatics. PET-MAD's energies favour large dipoles more than r²SCAN's do, so it probably exaggerates differences between layers. The slab's free faces can set its gap. The melt's height is fixed by an assumed volume for each oxide, which the added thickness mostly repeats.", "note": "This is one small glass. Its step scatters from glass to glass by 0.6 to 1.2 V, depending on the layer, so only the mean of many is a prediction. A state's shares are as the DFT code divides it among the atoms, and another division would give other shares.", "zero_of_the_shifts": "The blank only adds HfO₂ to HfO₂, which should shift nothing, yet its vacuum step lies 0.21 ± 0.05 V from that of the stack with no layer, for an unknown cause. So the zero of these shifts is unsure by about that much, and those from the blank were mostly more negative than the measured ones.", "threshold_shift_of_all_cells_V": {"mean": -0.235, "standard_error": 0.078, "cells": 127, "mean_from_the_stack_with_no_layer": -0.021}, "r2SCAN": {"vacuum_step_hafnia_less_silica_eV": -1.801, "slab_gap_eV": 3.377, "highest_filled_state_shares": {"O": 0.94, "Si": 0.04, "Hf": 0.0, "Mg": 0.02}, "lowest_empty_state_shares": {"O": 0.54, "Si": 0.01, "Hf": 0.43, "Mg": 0.01}, "threshold_shift_V": -0.189, "largest_force_left_eV_per_angstrom": 0.105, "dopants": {"Mg": {"effective_coordination_number": 3.78, "oxygen_bond_angstrom": 2.001, "share_of_its_oxygens_on_Si": 0.5, "share_of_its_oxygens_on_Hf": 0.62}}, "Si_O_Si_bridges": 38, "oxygens_on_one_Si": 20, "O_O_bonds": 0}, "structure_from_the_learned_potentials": {"cell_angstrom": [10.5, 10.5, 28.0], "elements": "O O O Si O O O Si Si Si O O O O Si O O O O O O O O O O Si Si O O O Si Si O Si O O Si O O O Si Si Si O Si O O Si O O O O O O O O Si O Si O O Si Si O Si O Si Si O Si O O O Hf O O Hf O O Hf O O O Hf O O Hf Hf Hf O O Hf Hf O O O Hf Hf O O O O O O O Hf O Hf Hf Hf O O O O O O O Hf O O Hf O O Hf O Hf O O O Hf Hf O Hf O O O O O O O O Hf Hf O Mg O Mg O Mg Mg O O", "tags": "10011101101011011000001010011010111000100000101001110010001011000011011122122111111212222111221121222212211112121222111122112111111121211222212111111111", "positions_angstrom": [[4.742, 0.294, 11.184], [8.244, 7.063, 5.474], [1.873, 1.411, 7.293], [1.516, 9.489, 17.233], [7.783, 4.488, 14.593], [2.216, 6.1, 10.444], [1.326, 9.439, 7.562], [0.318, 5.852, 13.322], [10.208, 2.872, 9.88], [7.905, 9.722, 8.769], [5.486, 7.756, 11.35], [9.821, 8.393, 6.752], [9.309, 5.755, 12.765], [3.201, 9.1, 12.442], [4.308, 3.884, 6.682], [1.135, 3.518, 10.278], [5.763, 3.005, 10.482], [9.495, 9.501, 9.098], [7.973, 9.884, 5.558], [5.726, 4.216, 5.958], [7.394, 2.097, 5.826], [3.8, 10.243, 7.787], [1.693, 2.309, 14.162], [7.485, 3.846, 7.875], [7.394, 5.935, 9.514], [7.238, 3.66, 6.262], [0.405, 1.994, 7.042], [3.589, 0.804, 14.522], [0.209, 5.332, 14.891], [1.698, 5.361, 8.029], [7.782, 5.25, 13.137], [2.68, 9.256, 8.41], [3.519, 3.983, 10.898], [3.281, 10.272, 11.277], [9.814, 1.772, 10.994], [7.784, 0.582, 7.888], [1.443, 4.853, 6.498], [3.001, 4.612, 5.988], [0.186, 2.264, 18.728], [8.394, 4.509, 5.484], [8.338, 4.94, 8.733], [3.43, 1.327, 7.682], [1.965, 6.646, 8.968], [0.536, 7.417, 9.025], [5.576, 7.501, 12.896], [4.382, 4.26, 8.286], [9.241, 4.138, 9.802], [0.031, 8.687, 8.154], [7.431, 8.528, 7.73], [2.503, 9.692, 9.964], [5.661, 2.71, 13.365], [6.015, 9.061, 13.509], [0.649, 3.451, 6.405], [0.347, 5.81, 5.695], [7.079, 9.413, 10.055], [4.195, 2.248, 6.595], [9.213, 5.822, 6.01], [9.158, 5.789, 7.637], [6.408, 2.855, 11.977], [9.852, 1.128, 6.162], [6.804, 6.512, 13.278], [2.243, 0.924, 13.549], [8.248, 0.815, 6.334], [3.086, 7.684, 8.349], [8.273, 8.459, 6.315], [10.147, 2.132, 8.437], [2.04, 4.6, 11.055], [4.393, 3.315, 9.687], [3.798, 1.894, 9.154], [8.963, 1.348, 12.292], [2.331, 0.951, 11.955], [1.415, 10.057, 14.005], [9.134, 0.992, 20.251], [5.21, 9.828, 20.952], [9.542, 10.367, 15.644], [3.936, 2.686, 22.149], [5.409, 6.149, 20.639], [9.152, 10.274, 12.692], [9.468, 7.86, 19.891], [4.547, 4.194, 17.845], [4.222, 6.99, 13.656], [0.67, 6.14, 18.368], [0.523, 2.803, 16.337], [2.829, 7.711, 21.895], [3.781, 8.767, 15.691], [1.042, 4.362, 20.456], [5.303, 2.616, 20.609], [7.763, 0.949, 21.787], [0.372, 6.358, 20.439], [8.469, 7.061, 17.419], [8.139, 0.044, 17.891], [2.686, 8.179, 14.021], [2.589, 4.365, 21.758], [3.39, 9.666, 22.344], [8.949, 4.129, 19.783], [7.133, 6.705, 19.61], [10.471, 2.56, 20.716], [6.273, 0.617, 17.968], [6.009, 8.097, 21.44], [6.858, 5.936, 22.136], [3.796, 4.269, 20.113], [6.324, 4.334, 20.232], [4.278, 3.391, 15.988], [8.723, 9.47, 21.749], [1.135, 8.306, 20.986], [2.553, 2.293, 15.958], [9.334, 2.305, 13.542], [7.85, 5.303, 18.306], [10.143, 6.719, 16.448], [7.984, 7.57, 21.31], [7.366, 1.446, 11.879], [9.132, 2.619, 22.268], [7.397, 4.161, 12.029], [1.458, 2.695, 22.321], [1.56, 6.12, 22.2], [1.113, 0.703, 20.78], [2.66, 8.844, 18.13], [0.647, 4.079, 18.08], [2.506, 3.76, 17.587], [6.482, 4.495, 17.209], [10.221, 9.799, 20.187], [3.863, 7.739, 20.237], [0.19, 9.812, 18.183], [5.186, 10.097, 15.016], [6.147, 0.006, 22.526], [9.449, 3.463, 15.129], [5.392, 9.54, 18.884], [1.846, 0.51, 16.721], [9.078, 7.821, 15.104], [4.452, 8.178, 17.75], [9.774, 1.098, 17.192], [6.1, 9.124, 16.593], [7.896, 4.262, 21.634], [8.441, 2.35, 16.396], [6.426, 0.888, 20.222], [4.661, 6.248, 18.172], [9.488, 4.764, 17.028], [6.657, 2.701, 22.117], [9.288, 5.995, 21.646], [3.813, 0.89, 20.273], [4.014, 5.977, 22.158], [10.058, 9.265, 14.134], [2.689, 1.085, 21.92], [5.302, 2.408, 18.498], [6.363, 10.053, 11.68], [1.05, 8.327, 16.122], [8.073, 8.867, 16.638], [0.832, 7.415, 13.447], [6.122, 3.109, 15.234], [6.494, 7.503, 9.782], [1.391, 4.93, 12.53], [5.92, 1.151, 16.038]]}, "structure_after_r2SCAN": {"cell_angstrom": [10.5, 10.5, 28.0], "elements": "O O O Si O O O Si Si Si O O O O Si O O O O O O O O O O Si Si O O O Si Si O Si O O Si O O O Si Si Si O Si O O Si O O O O O O O O Si O Si O O Si Si O Si O Si Si O Si O O O Hf O O Hf O O Hf O O O Hf O O Hf Hf Hf O O Hf Hf O O O Hf Hf O O O O O O O Hf O Hf Hf Hf O O O O O O O Hf O O Hf O O Hf O Hf O O O Hf Hf O Hf O O O O O O O O Hf Hf O Mg O Mg O Mg Mg O O", "tags": "10011101101011011000001010011010111000100000101001110010001011000011011122122111111212222111221121222212211112121222111122112111111121211222212111111111", "positions_angstrom": [[4.695, 0.306, 11.214], [8.244, 7.063, 5.474], [1.873, 1.411, 7.293], [1.31, 9.368, 17.173], [7.694, 4.471, 14.54], [2.197, 6.076, 10.442], [1.326, 9.439, 7.562], [0.247, 5.752, 13.27], [10.193, 2.862, 9.874], [7.905, 9.722, 8.769], [5.395, 7.742, 11.274], [9.821, 8.393, 6.752], [9.253, 5.654, 12.69], [3.184, 9.087, 12.456], [4.308, 3.884, 6.682], [1.14, 3.47, 10.265], [5.755, 2.972, 10.434], [9.495, 9.501, 9.098], [7.973, 9.884, 5.558], [5.726, 4.216, 5.958], [7.394, 2.097, 5.826], [3.8, 10.243, 7.787], [1.508, 2.197, 14.122], [7.485, 3.846, 7.875], [7.389, 5.932, 9.514], [7.238, 3.66, 6.262], [0.405, 1.994, 7.042], [3.424, 0.729, 14.51], [0.122, 5.236, 14.838], [1.698, 5.361, 8.029], [7.713, 5.193, 13.064], [2.68, 9.256, 8.41], [3.519, 3.972, 10.889], [3.244, 10.254, 11.278], [9.756, 1.754, 10.966], [7.784, 0.582, 7.888], [1.443, 4.853, 6.498], [3.001, 4.612, 5.988], [-0.05, 2.143, 18.657], [8.394, 4.509, 5.484], [8.338, 4.94, 8.733], [3.43, 1.327, 7.682], [1.965, 6.646, 8.968], [0.536, 7.417, 9.025], [5.506, 7.452, 12.816], [4.382, 4.26, 8.286], [9.257, 4.151, 9.798], [0.031, 8.687, 8.154], [7.431, 8.528, 7.73], [2.49, 9.657, 9.968], [5.588, 2.645, 13.313], [5.956, 8.993, 13.463], [0.649, 3.451, 6.405], [0.347, 5.81, 5.695], [7.064, 9.406, 10.044], [4.195, 2.248, 6.595], [9.213, 5.822, 6.01], [9.158, 5.789, 7.637], [6.355, 2.784, 11.935], [9.852, 1.128, 6.162], [6.754, 6.471, 13.153], [2.091, 0.822, 13.515], [8.248, 0.815, 6.334], [3.086, 7.684, 8.349], [8.273, 8.459, 6.315], [10.147, 2.132, 8.437], [2.031, 4.565, 11.032], [4.385, 3.312, 9.671], [3.798, 1.894, 9.154], [8.89, 1.274, 12.231], [2.235, 0.888, 11.93], [1.283, 9.937, 13.939], [8.894, 0.839, 20.182], [4.971, 9.675, 20.883], [9.367, 10.229, 15.553], [3.697, 2.533, 22.08], [5.17, 5.996, 20.57], [9.08, 10.193, 12.608], [9.233, 7.709, 19.821], [4.374, 4.053, 17.774], [4.162, 6.926, 13.59], [0.469, 6.0, 18.312], [0.365, 2.709, 16.281], [2.59, 7.558, 21.827], [3.6, 8.678, 15.623], [0.802, 4.209, 20.387], [5.064, 2.462, 20.54], [7.524, 0.796, 21.718], [0.133, 6.205, 20.37], [8.281, 6.943, 17.331], [7.951, -0.055, 17.808], [2.579, 8.065, 13.936], [2.35, 4.212, 21.69], [3.151, 9.513, 22.275], [8.713, 3.998, 19.73], [6.909, 6.547, 19.537], [10.232, 2.407, 20.647], [6.073, 0.463, 17.908], [5.769, 7.944, 21.372], [6.619, 5.783, 22.067], [3.556, 4.116, 20.044], [6.084, 4.181, 20.163], [4.108, 3.299, 15.911], [8.484, 9.317, 21.68], [0.896, 8.153, 20.917], [2.383, 2.179, 15.909], [9.225, 2.212, 13.496], [7.677, 5.186, 18.223], [9.963, 6.596, 16.375], [7.745, 7.417, 21.242], [7.297, 1.373, 11.832], [8.893, 2.466, 22.2], [7.354, 4.075, 11.986], [1.219, 2.542, 22.252], [1.32, 5.967, 22.131], [0.874, 0.55, 20.712], [2.479, 8.736, 18.045], [0.484, 3.941, 18.014], [2.34, 3.594, 17.552], [6.324, 4.342, 17.15], [9.981, 9.646, 20.118], [3.624, 7.586, 20.168], [-0.022, 9.67, 18.118], [5.027, 9.987, 14.942], [5.908, -0.147, 22.458], [9.308, 3.381, 15.06], [5.17, 9.388, 18.81], [1.598, 0.4, 16.663], [8.931, 7.688, 15.006], [4.258, 8.044, 17.651], [9.595, 0.979, 17.089], [5.921, 8.997, 16.517], [7.656, 4.109, 21.565], [8.278, 2.232, 16.272], [6.187, 0.734, 20.153], [4.463, 6.113, 18.074], [9.312, 4.645, 16.958], [6.418, 2.548, 22.048], [9.049, 5.842, 21.578], [3.574, 0.736, 20.204], [3.775, 5.824, 22.089], [9.926, 9.14, 14.053], [2.449, 0.932, 21.851], [5.094, 2.254, 18.427], [6.306, 10.01, 11.652], [0.851, 8.211, 16.06], [7.897, 8.745, 16.527], [0.732, 7.32, 13.368], [5.978, 3.02, 15.189], [6.475, 7.5, 9.736], [1.36, 4.864, 12.505], [5.718, 1.024, 15.989]]}, "run_times": ["melt and quench of 2 cells with the learned potential PET-MAD, 64 runs (152 atoms): 2,771 to 5,399 s each on 4 vCPUs (AMD EPYC, Intel Xeon).", "r²SCAN relaxation, 128 runs (152 atoms): 72 to 537 s each on 16 vCPUs (AMD EPYC, Intel Xeon).", "HSE06 single point, 4 runs (152 atoms): 340 to 747 s each on 16 vCPUs (AMD EPYC, Intel Xeon)."]}